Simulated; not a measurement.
{"fragment": "SiH3SiH2", "formula": "Si2H5", "covered_by": "Cl*, 6 in the cell, or 4.8 a nm²", "face": "tetragonal MoSi₂(112)", "about": "Part of a network of reactions for the thermal atomic layer deposition of MoSi2 on itself. The slab was cut from the crystal at rev-vdW-DF2's lattice (a = 3.215, c = 7.867 Å), and is 8.3 Å thick, with its lowest 57% of atoms held and Si outermost. In rev-vdW-DF2 it had the lowest surface energy of 19 endings of 9 low-index faces that aren't polar, each in its smallest cell, at chemical potentials midway between those of the film's equilibria with its two neighbouring solids. In rev-vdW-DF2's tests of this slab with Cl, CO and an adatom, a finer k-mesh than the energies' moved an energy of adsorption by up to 0.02 eV (1.8%), a wider cell (where the site was the same) by 0.03 eV (2.3%), and more held layers by 0.09 eV (7.4%), where the percentages are of those energies' mean size. Its outer atoms shift off their symmetric places, in patterns that lie within 0.02 eV a cell of one another. The film is taken to be this form of the crystal, though it may grow in another, or be amorphous.", "method": "Plane-wave PAW DFT in our DFT code. rev-vdW-DF2 made the structures and vibrations, from starts that learned potentials proposed, and r²SCAN+rVV10, optB88-vdW and RPBE are single points on those structures. optB88-vdW is close kin to rev-vdW-DF2, so their agreement shows little. RPBE has no dispersion, so it binds large fragments too weakly, to the slab and to each other. A star marks what is adsorbed. Energies are electronic, with no zero-point energy unless they say so. PET-MAD ran with D3 dispersion. The slab is Mo24Si60, with its lowest 48 atoms held, in a cell of 1.24 nm² by 25 Å, with a dipole correction. Its k-mesh is 2×2 shifted for structures and 3×3 for energies, which are extrapolated from a Gaussian smearing of 0.2 eV. Each energy had a search for lower electronic states. rev-vdW-DF2's also tested for a magnet, and the other methods have spin only where it found one. In a bond or a structure the slab's atoms are marked (s) and the layer's (l), and z is from the slab's highest atom under the layer alone. Atoms count as bonded within 1.22 times the sum of their covalent radii plus 0.1 Å, and hollows of different stacking aren't told apart. Wavenumbers are with the slab held still, so by the reduced mass the stretch of a bond to one of its atoms is too low, by up to about half where that atom is much the lighter. The layer is held still too, so the stretch of a heavy atom's bond to one of its light atoms can be several times too low. The layer's copies are spectators, and whatever the equation names is added to them. Every structure has that same count, which stay whole on the slab but are arranged anew, and its energy is taken against the layer alone, as its own search arranged it, which needn't be the lowest way. What is added can squeeze the spectators into the rest of a small cell, which can cost more than on a wide face at this coverage. Only a metal atom that is added, bare or in a complex, may bond to spectators, and not if one of its ligands is their like. Any other bond to one counts as another species, and so as another step. Whether such a layer would form, or last at a process's temperature, isn't tested here.", "the_layer_alone_in_rev-vdW-DF2": {"copies_by_their_bonds": {"Cl to 1 Si": 6}}, "known_errors": ["Against 9 binding energies of H, O and small molecules on Ru, Rh and Ir, derived from measurements, the mean absolute error was 0.33 eV (29% of the mean size) in rev-vdW-DF2, 0.49 (43%) in r²SCAN+rVV10, 0.33 (29%) in optB88-vdW and 0.29 (25%) in RPBE. In rev-vdW-DF2, all of them were too strong. RPBE's error is mostly that of NH₃ and two alkanes, which it binds too weakly or not at all. In rev-vdW-DF2, 7 differences between them of over 0.2 eV (0.61 on average) were 25% off, and 100% had the right sign. So rev-vdW-DF2 missed our pass mark (0.2 eV and 25%, with differences under 50% off and 85% right in sign). Trends between faces are barely tested. No measured case had a halogen, a precursor or a large ligand, or was on Mo or a compound.", "That check is of clean faces. Among spectators only two values were checked, water's binding among O on Ru and CO's barrier to burning among O on Rh (with 0.44 of a layer, against the measured 0.5), and the mean absolute error was 0.18 eV (20% of the mean size) in rev-vdW-DF2, 0.33 (37%) in r²SCAN+rVV10, 0.18 (21%) in optB88-vdW and 0.27 (30%) in RPBE. These are too few for a pass.", "A lower arrangement may exist. A fragment that is no step's reactant has seldom had such a start.", "Of 161 random states and tops on covered faces, a search twice as long from another seed found one lower by over 0.1 eV for 29 (18%), by 1.12 eV at most, and only a higher one for 25. It found one for 1 of the 2 that had none.", "In 14 random cases with no spin in the narrower cells, VASP's r²SCAN+rVV10 gave the saddles' heights over their two ends within 0.008 eV of this program's on average (1.0% of their mean size), and 0.04 eV at worst."], "search": "The learned potential PET-MAD relaxed 68 starts, and then 32 changes to the lowest. Some were set aside, as it bonded to a spectator (16 starts); a spectator rose out of contact with the slab (2 starts). Another learned potential relaxed the lowest again. DFT relaxed 5 of the proposed structures.", "reaction": "2 SiH4(g) → SiH3SiH2* + 1.5 H2(g)", "its_energy_eV": {"covered": {"rev-vdW-DF2": -0.35, "r²SCAN+rVV10": -0.4, "optB88-vdW": -0.45, "RPBE": 0.79, "range": "1.24 eV, 249% of their mean size (0.10 eV without RPBE)", "signs": "differ, but only by RPBE's"}, "clean": {"rev-vdW-DF2": -0.91, "r²SCAN+rVV10": -0.96, "optB88-vdW": -0.94, "RPBE": -0.37}}, "rise_from_the_clean_face_eV": {"rev-vdW-DF2": 0.56, "r²SCAN+rVV10": 0.56, "optB88-vdW": 0.49, "RPBE": 1.16, "range": "0.67 eV, 97% of their mean size (0.07 eV without RPBE)", "signs": "agree"}, "in_rev-vdW-DF2": {"bonded": "Si to 1 Si", "bonded_on_the_clean_face": "Si to 1 Si", "bonds_to_the_slab_Å": {"Si1–Si(s)": [2.37]}, "own_bonds_Å": {"Si1–H2": 1.5, "Si1–H3": 1.5, "Si1–Si4": 2.35, "Si4–H5": 1.49, "Si4–H6": 1.49, "Si4–H7": 1.5}, "bader_charge_e": 0.18, "bader_charges_e": {"Si1": 1.33, "H2": -0.62, "H3": -0.62, "Si4": 2.01, "H5": -0.64, "H6": -0.63, "H7": -0.64}, "work_function_eV": {"the_layer_alone": 5.84, "with_it": 5.39}, "wavenumbers_cm-1": "43 52 102 103 226 259 339 420 475 488 629 642 829 878 902 916 2115 2118 2133 2165 2181", "to_the_nearest_spectators_Å": ["H5–Cl(l) 2.96", "H7–Cl(l) 3.22", "H3–Cl(l) 3.56"], "structure_Å": "Si1 0.00 0.00 2.37; H2 1.42 -0.43 2.58; H3 -0.92 -0.98 3.04; Si4 -0.31 2.19 3.17; H5 -1.70 2.34 3.70; H6 0.67 2.50 4.25; H7 -0.12 3.16 2.04; Si(s) -0.23 -0.14 0.02; Cl(l) -4.44 1.91 2.65; Cl(l) -0.32 6.37 2.09; Cl(l) -3.54 -3.19 2.08"}, "notes_on_the_results": {"doubts": ["SiH3SiH2*, with the layer, moves an atom of the slab by about 1.37 Å, so it doesn't simply lie on the face as that was cut."]}, "run_times": ["a search for a fragment's layers with the learned potential PET-MAD (102 atoms): 1,778 s on 16 vCPUs (AMD EPYC).", "anneals by molecular dynamics, and relaxations with a learned potential, and not DFT (90 atoms): 94 s on one shared H100.", "relaxations with a learned potential, and not DFT, 2 runs (90 to 97 atoms): 1 to 2 s each on one shared H100.", "rev-vdW-DF2 relaxation of a slab in our DFT code, 10 runs (90 to 97 atoms): 42 to 304 s each on 16 vCPUs (AMD EPYC, Intel Xeon).", "rev-vdW-DF2 single point on a slab in our DFT code, with a search for lower electronic states, 3 runs (90 to 97 atoms): 78 to 267 s each on 16 vCPUs (AMD EPYC).", "a search for a fragment's poses with the learned potential PET-MAD (91 atoms): 142 s on 16 vCPUs (AMD EPYC).", "a search for a fragment's poses among spectators with the learned potential PET-MAD (97 atoms): 282 s on 16 vCPUs (Intel Xeon).", "r²SCAN+rVV10 single point on a slab in our DFT code, with a search for lower electronic states, 2 runs (90 to 97 atoms): 88 to 212 s each on 16 vCPUs (AMD EPYC, Intel Xeon).", "optB88-vdW single point on a slab in our DFT code, with a search for lower electronic states, 2 runs (90 to 97 atoms): 33 to 47 s each on 16 vCPUs (AMD EPYC).", "RPBE single point on a slab in our DFT code, with a search for lower electronic states, 2 runs (90 to 97 atoms): 20 to 63 s each on 16 vCPUs (AMD EPYC, Intel Xeon).", "rev-vdW-DF2 force constants of an adsorbate by finite differences in our DFT code, 2 runs (97 atoms): 379 to 396 s each on 16 vCPUs (Intel Xeon)."]}